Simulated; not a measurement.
{"property": "capture of carriers at a defect's level", "host": "α-Al₂O₃", "formula": "Al2O3", "space_group": "R-3c", "defect": "Ge on a site of Al next to an interstitial O", "symbol": "Ge_Al–O_i", "level": "(+2/+1)", "method": "Every value is calculated by DFT, and not measured, in our plane-wave PAW DFT code. Each is under its method's name: the screened hybrid HSE06; DD-r²SCAN, which is r²SCAN with a share of 1/ε∞ = 0.322 of unscreened exact exchange; the middle-range hybrid HISS; or plain r²SCAN, whose gap is too narrow. The cell has 190 sites, on r²SCAN's lattice, with one mean-value k-point and smooth cutoffs centred on 510 eV (HSE06 and HISS) and 540 eV (DD-r²SCAN and r²SCAN). Each charge's start came from a search of many sites, shapes and spins in r²SCAN and HSE06, on an earlier build. HSE06 relaxed those starts. To find two states that a downhill path joins, one charge's structure is then given the other charge and relaxed. Each method relaxed both states at those spins, and followed each along the line through the minima, with closed shells kept unpolarised. Lower electronic states were searched for at both minima's structures, and not at the other points. The points take a looser SCF tolerance than the default, which moved a test's energy by under 0.2 meV. Where the carrier leaves its orbital on the defect, the difference of the two curves is extended as a straight line. Levels have Kumagai and Oba's correction (Phys. Rev. B 89, 195205), and count from that method's own band edges. The ions beyond the cell are added, as a second vibration that a point charge displaces, to the relaxation energies, Huang–Rhys factors, light, barriers and cross-sections. Cross-sections follow Alkauskas, Yan and Van de Walle (Phys. Rev. B 90, 075202), on each method's anharmonic curves. All take HSE06's electron–phonon coupling with the bands within 26 meV of the edge, uncorrected for the cell's charge, and a point charge's Sommerfeld factor at HSE06's harmonic mean mass. That analysis is by our own code. There is no spin–orbit coupling, dispersion term, vibrational entropy or narrowing of the gap by vibrations.", "lab_check": {"result": "This kind missed most of the marks that were set before it was compared with measurements. Only its levels passed. The figures are HSE06's, mostly for Si, Ge and GaN, and no gate oxide or silicon nitride was checked.", "levels": "Passed in HSE06 and DD-r²SCAN, and missed in the other two. 55 of 57 were found, and missed by 0.13 eV on average (10% of the gap), and by up to 0.67. DD-r²SCAN's missed by 0.13, HISS's by 0.18 and r²SCAN's by 0.28. Differences within a host missed by 0.14 eV, which is 90% of their mean size, though those over 0.2 eV had the right sign in 93% of pairs. The only three in oxides (Ga₂O₃ and ZnO) were all about 0.4 eV too shallow (34 to 71% of their depth). HSE06's gaps of GaN and AlN are 8% too narrow, and the other hybrids' 5 to 16% too wide. Oxides' gaps may be further off.", "relaxation_energies": "Missed. 20 were too large by 0.17 eV on average (53% of the measured mean), as an offset and not a factor, and the other hybrids' were larger still. In GaN about 0.07 eV of that comes from how the measured ones are defined. Changes within a host were good to 28%, and those over 0.1 eV had the right sign in 96% of pairs. Ten phonon energies were 37% too low, largely as they leave out the ions beyond the cell.", "light": "Missed. All 16 energies were too low, by 0.45 eV on average (17%; DD-r²SCAN's missed by 12% and HISS's by 11%) and by up to 1.3 in ZnO, though changes over 0.2 eV within a host all had the right sign. Ten widths in GaN were within 11% on average, but their order was unreliable.", "cross_sections": "Missed badly. 30 of 44 got a value. The 16 that release under three times their relaxation energy were off by a median factor of 10, and by up to 10⁵. The other 14 were off by a median factor of about 6,000, and by up to 10¹⁰ or more, nearly all too low, as were all 7 at attractive centres.", "barriers": "Missed. The cross-sections' own had a value for only 11, which missed by 0.02 eV on average, or as much as their size. Of the 16 classical barriers on the curves, 8 were under 0.1 eV, and the rest were 0.12 to 2.3 eV. So a high barrier or a small cross-section here doesn't show that the real capture is slow."}, "known_error": "A random sample, of 69 levels of 25 defects, was repeated in HSE06 in a cell about twice as large, at one k-point. In gaps over 2 eV the levels moved by 0.3% of the gap on average, the relaxation energies by 1.5% of their mean and the barriers by 5% of theirs. In narrower gaps those were 1.3%, 7% and 27%, the last mostly in a few cases. Cross-sections typically moved under twofold, but at worst by over 10⁵ (in Ge). By the later, fuller set of those repeats, about one in nine distances between the minima, and one in seven Huang–Rhys factors, moved by 10% or more. Searching 26 crossings in all coordinates changed their barriers by about 20% of their mean, and lowered 5 by over 0.1 eV. In a small cell, VASP's HSE06 repeated 172 sums of the two relaxation energies to 0.3% of their mean in the wider gaps, and to 0.5% in the narrower. In one more it ended in another electronic state, and was 55% higher. A barrier that rests on an extended curve is rough. Searching 61 defects again, with three times the random moves, found a lower state at 7 of their 183 stable charges (4%).", "definitions": "Q is the mass-weighted distance along the straight line from the higher charge's minimum (x = 0) to the lower's (x = 1). A charge's relaxation energy is its energy at the other's structure above its own minimum. Its phonon energy is from the cell's curvature along Q about that minimum, and its Huang–Rhys factor counts the phonons in its relaxation. A barrier on the curves is the least classical energy at which the two states meet, with the carrier at its band's edge. Tunnelling or a crossing off the line can make a real activation energy far lower, and a repulsive centre's field adds to it. Marcus's is (released − λ)²/4λ, for the mean relaxation energy λ, where the two are within twofold. A capture is inverted if it releases more than the final charge's relaxation energy. Light's energies are vertical ones, between the level and that band's edge. They're given where they lie in the gap and both charges keep the carrier on the defect, and don't show that it glows. A width is at half height, for a Gaussian. It takes one vibration along the line for all those in the cell, and so is narrower than they would give wherever soft and stiff ones both take part. A cross-section is for direct capture by many phonons alone, into one final structure, and is the coefficient over √(3kT/m), with the density-of-states mass. It leaves out capture through excited or hydrogen-like states, other vibrations, Auger capture and light, so a real one can be far larger. The carrier is taken to be in its band, though many oxides trap holes by themselves. A host's atom between the sites, with an empty site beside it, has sometimes just swung aside by about 1 Å, with its bonds whole. A small v is a vacancy.", "notes_with_values_in_HSE06_unless_they_name_another_method": ["Some of these results are doubtful; see the notes after them."], "band_gap_eV": {"HSE06": 8.11, "DD-r²SCAN": 10.15, "HISS": 9.45, "r²SCAN": 7.15}, "level_above_valence_band_eV": {"HSE06": 0.98, "DD-r²SCAN": 1.92, "HISS": 1.41, "r²SCAN": 0.34}, "distance_between_the_minima_u½Å": {"HSE06": 2.74, "DD-r²SCAN": 2.79, "HISS": 2.77, "r²SCAN": 2.7}, "longest_move_of_an_atom_Å": {"HSE06": 0.39, "DD-r²SCAN": 0.39, "HISS": 0.38, "r²SCAN": 0.4}, "part_of_each_relaxation_energy_from_ions_beyond_the_cell_eV": 0.39, "states": [{"charge": 2, "net_spin_μB": 1, "structure_in_HSE06": "One O lies between the sites, with 1 O at 1.32 Å and 1 Al at 1.76 Å. One Ge lies on a 6-fold site of Al, with 6 O at 1.85 to 1.95 Å. Those two atoms are 2.76 Å apart. Of the host's other atoms, these have drawn apart: Al–O from 1.86 to 2.54 Å.", "relaxation_is_a_rough_one_from_an_extended_curve_in": "r²SCAN", "relaxation_energy_eV": {"HSE06": 1.54, "DD-r²SCAN": 1.82, "HISS": 1.81, "r²SCAN": 1.36}, "phonon_energy_meV": {"HSE06": 43, "DD-r²SCAN": 45, "HISS": 44, "r²SCAN": 41}, "Huang_Rhys_factor": {"HSE06": 30.0, "DD-r²SCAN": 35.0, "HISS": 36.0, "r²SCAN": 27.0}}, {"charge": 1, "net_spin_μB": 0, "structure_in_HSE06": "One Ge lies on a 6-fold site of Al, with 6 O at 1.84 to 1.98 Å. One O lies 0.87 Å from a 4-fold site of O, with 1 O at 1.39 Å and 2 Al at 1.74 to 1.94 Å. Those two atoms are 2.88 Å apart. Of the host's other atoms, these have drawn apart: Al–O from 1.86 to 2.61 Å.", "relaxation_energy_eV": {"HSE06": 1.65, "DD-r²SCAN": 1.78, "HISS": 1.81, "r²SCAN": 1.48}, "phonon_energy_meV": {"HSE06": 52, "DD-r²SCAN": 55, "HISS": 57, "r²SCAN": 49}, "Huang_Rhys_factor": {"HSE06": 27.0, "DD-r²SCAN": 29.0, "HISS": 29.0, "r²SCAN": 26.0}}], "electron_capture": {"reaction": "Ge_Al–O_i(+2) + e⁻ → Ge_Al–O_i(+1)", "centre": "attractive", "energy_released_eV": {"HSE06": 7.14, "DD-r²SCAN": 8.23, "HISS": 8.03, "r²SCAN": 6.81}, "barrier_on_the_curves_eV": {"HSE06": "over 2.5", "DD-r²SCAN": "over 2.5", "HISS": "not found, as the level stops moving", "r²SCAN": "over 2.5"}, "Marcus's_barrier_eV": {"HSE06": "over 2.5", "DD-r²SCAN": "over 2.5", "HISS": "over 2.5", "r²SCAN": "over 2.5"}, "emitted_light_eV": {"HSE06": 5.49, "DD-r²SCAN": 6.45, "HISS": 6.23, "r²SCAN": 5.34}, "its_width_at_0_K_eV": {"HSE06": 0.6, "DD-r²SCAN": 0.61, "HISS": 0.61, "r²SCAN": 0.59}, "absorbed_light_that_frees_the_carrier_eV": {"DD-r²SCAN": 10.05}, "doubts_on_the_cross_section": "In HSE06 the capture releases over three times its relaxation energy, where one vibration gives far too little, and other routes usually take over. An attractive centre often captures much faster through its hydrogen-like states.", "direct_multiphonon_cross_section_at_300_K_cm²": {"HSE06": "under 1e-24", "DD-r²SCAN": "under 1e-24", "r²SCAN": "under 1e-24"}, "in_HSE06": {"coupling_eV_per_u½Å": 0.13, "coupling_taken_at": "Ge_Al–O_i(+2)", "Sommerfeld_factor_at_300_K": 20.0}}, "hole_capture": {"reaction": "Ge_Al–O_i(+1) + h⁺ → Ge_Al–O_i(+2)", "centre": "repulsive", "energy_released_eV": {"HSE06": 0.98, "DD-r²SCAN": 1.92, "HISS": 1.41, "r²SCAN": 0.34}, "barrier_rests_on_an_extended_curve_in": "HSE06, DD-r²SCAN and r²SCAN", "barrier_on_the_curves_eV": {"HSE06": 0.09, "DD-r²SCAN": 0.0, "HISS": 0.03}, "Marcus's_barrier_eV": {"HSE06": 0.06, "DD-r²SCAN": 0.0, "HISS": 0.02, "r²SCAN": 0.21}, "emitted_light_eV": {"DD-r²SCAN": 0.1}, "absorbed_light_that_frees_the_carrier_eV": {"HSE06": 2.62, "DD-r²SCAN": 3.7, "HISS": 3.22, "r²SCAN": 1.81}, "direct_multiphonon_cross_section_at_300_K_cm²": {"HSE06": 3.4e-20, "DD-r²SCAN": 4.3e-19, "HISS": 1.8e-19, "r²SCAN": 1.1e-22}, "its_range_among_the_hybrids_in_decades": 1.1, "in_HSE06": {"coupling_eV_per_u½Å": 0.0042, "coupling_taken_at": "Ge_Al–O_i(+2)", "Sommerfeld_factor_at_300_K": 0.0013, "coefficient_at_300_K_cm³_per_s": 2.7e-13, "cross_section_cm²": {"150 K": 3.1e-21, "450 K": 1.2e-19}, "its_activation_energy_near_300_K_eV": 0.09}}, "agreement_between_methods": {"the_level_lies": {"in the gap's lower half": "HSE06, DD-r²SCAN, HISS and r²SCAN"}, "the_lower_barrier_on_the_curves_is": {"the hole's": "HSE06, DD-r²SCAN and r²SCAN"}, "the_electron's_capture_is": {"inverted": "HSE06, DD-r²SCAN, HISS and r²SCAN"}, "the_hole's_capture_is": {"not inverted": "HSE06, HISS and r²SCAN", "inverted": "DD-r²SCAN"}, "range_of_λ_among_the_hybrids_as_percent_of_its_mean": 13}, "atoms_in_HSE06": {"orbital_that_takes_the_carrier": "By Löwdin's projections at x = 0.5 and one k-point, which can make like atoms differ, it has 50% on O1 (mostly p), 20% on O2 (mostly p) and 9% on O9 (mostly p), and 2% on the half of the atoms that is furthest from the defect.", "bonds_and_near_distances_that_change_most_Å_from_+2_to_+1": ["Al2–O1 2.439 → 1.937", "Al3–O2 2.071 → 1.841", "Al4–O2 2.045 → 1.846", "Al2–O12 1.813 → 1.906", "O2–O1 1.317 → 1.394", "Al5–O11 1.874 → 1.806"], "columns": "atom | place at x = 0, in Å from the defect's middle | move to x = 1, in Å | moments at x = 0 and 1, in μB | Bader charges likewise", "nearest_atoms": ["O1 | -0.17 0.30 -1.33 | -0.38 0.05 -0.06 | 0.52 0.00 | -0.39 -0.84", "Ge1 | 0.17 -0.30 1.33 | 0.00 0.00 -0.02 | 0.00 0.00 | 2.58 2.58", "O2 | -0.79 1.41 -1.69 | 0.13 0.29 -0.01 | 0.20 0.00 | -0.75 -0.98", "Al1 | 0.37 -0.58 -2.76 | -0.09 0.04 0.12 | 0.01 0.00 | 2.58 2.59", "O3 | 0.92 -1.75 0.46 | 0.00 -0.02 0.02 | 0.00 0.00 | -1.56 -1.57", "O4 | 1.07 1.10 0.50 | 0.01 -0.01 -0.02 | 0.03 0.00 | -1.54 -1.56", "O5 | -1.52 -0.22 0.56 | -0.01 -0.07 0.08 | 0.00 0.00 | -1.56 -1.55", "O6 | -0.52 -1.57 2.63 | 0.01 -0.01 0.03 | 0.00 0.00 | -1.61 -1.62", "O7 | 1.64 -0.29 2.62 | 0.01 0.00 0.00 | 0.00 0.00 | -1.61 -1.61", "O8 | -0.55 0.94 2.65 | 0.01 0.00 0.00 | 0.00 0.00 | -1.61 -1.61", "O9 | -0.71 -1.79 -1.76 | -0.02 -0.06 0.03 | 0.12 0.00 | -1.61 -1.70", "O10 | 1.95 -0.48 -1.75 | -0.05 0.02 0.03 | 0.03 0.00 | -1.69 -1.72", "Al2 | -2.40 1.11 -0.73 | 0.14 -0.05 -0.08 | 0.01 0.00 | 2.59 2.60", "Al3 | 0.18 2.59 -0.29 | 0.02 0.01 -0.05 | 0.01 0.00 | 2.59 2.59", "Al4 | 0.23 2.48 -3.10 | 0.02 0.01 -0.01 | 0.00 0.00 | 2.59 2.59", "O11 | -0.53 3.72 -1.68 | 0.02 0.13 -0.03 | 0.02 0.00 | -1.70 -1.69", "O12 | -3.70 1.09 0.53 | 0.05 -0.03 -0.04 | 0.00 0.00 | -1.73 -1.73", "Al5 | 0.20 5.24 -0.85 | 0.01 0.03 0.00 | 0.00 0.00 | 2.59 2.59"]}, "curves_in_HSE06": {"columns": "x | Q in u½Å | the cell's energy in eV above its own minimum, of Ge_Al–O_i(+2) | of Ge_Al–O_i(+1). Brackets mark a point that the curve leaves out, as one charge's electrons are changing their state there or before it, and a dash one that wasn't obtained.", "points": ["-1.05 | -2.89 | 2.605 | 4.917", "-0.80 | -2.19 | 1.417 | 3.587", "-0.55 | -1.51 | 0.628 | 2.614", "-0.31 | -0.86 | 0.185 | 1.919", "0.00 | 0.00 | 0.000 | 1.250", "0.25 | 0.69 | 0.094 | 0.818", "0.50 | 1.37 | 0.342 | 0.434", "0.75 | 2.06 | 0.704 | 0.130", "1.00 | 2.74 | (1.142) | 0.000", "1.27 | 3.49 | (1.639) | 0.215", "1.44 | 3.96 | – | 0.631", "1.63 | 4.48 | – | 1.435", "1.82 | 4.99 | – | 2.645"]}, "host_crystal": {"primitive_cell_Å": ["-4.7596 0.0000 0.0000", "2.3798 -4.1219 0.0000", "-2.3798 1.3740 4.3321"], "supercell_matrix": [[-2, -3, -1], [0, 2, -1], [3, 0, -1]], "nearest_image_Å": 12.7, "means_over_directions_in_r²SCAN": {"optical_permittivity": 3.1, "static_permittivity": 10.1, "mean_longitudinal_optical_phonon_meV": 108}, "masses_of_one_band_and_valley_in_HSE06": {"electron": {"density_of_states": 0.38, "harmonic_mean": 0.38}, "hole": {"density_of_states": 2.1, "harmonic_mean": 0.9}}}, "notes_on_the_results": {"notes_with_values_in_HSE06_unless_they_name_another_method": ["In Ge_Al–O_i(+1) the parts have moved apart.", "In the search for starts this pair at +2 and +1 lay above its separated parts at every Fermi level, so there it isn't bound, and would last only while they can't move.", "In HSE06 the carrier changes its orbital on the defect between the minima. The curves keep to one orbital, so barriers beyond that change are less sure.", "In HISS the level stops moving along the line before it reaches the conduction band. An excited state, which an extended curve may follow, or other motions could still take it there, so this doesn't show that electrons are captured slowly."]}, "run_times": ["HSE06 relaxation and search for lower electronic states in our DFT code, 3 runs (191 atoms): 21 to 34 s each on one H100.", "HSE06 in our DFT code: both charges' relaxations, the points of both curves, and the searches for lower electronic states (191 atoms): 155 s on one H100.", "HSE06 relaxation of the perfect supercell, and band edges in the primitive cell, in our DFT code (190 atoms): 22 s on one H200.", "HSE06 electron–phonon couplings with the band edges in our DFT code (191 atoms): 113 s on one H100.", "DD-r²SCAN in our DFT code: both charges' relaxations, the points of both curves, and the searches for lower electronic states (191 atoms): 207 s on one H100.", "DD-r²SCAN relaxation of the perfect supercell, and band edges in the primitive cell, in our DFT code (190 atoms): 14 s on one H200.", "HISS in our DFT code: both charges' relaxations, the points of both curves, and the searches for lower electronic states (191 atoms): 186 s on one H100.", "HISS relaxation of the perfect supercell, and band edges in the primitive cell, in our DFT code (190 atoms): 28 s on one H200.", "r²SCAN in our DFT code: both charges' relaxations, the points of both curves, and the searches for lower electronic states (191 atoms): 890 s on 32 vCPUs (AMD EPYC 9755).", "r²SCAN relaxation of the perfect supercell, and band edges in the primitive cell, in our DFT code (190 atoms): 12 s on 32 vCPUs (AMD EPYC)."]}